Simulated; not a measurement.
{"formula": "Ti4Nb2Mn", "space_group": "C2/m", "property": "electric field gradients and quadrupole couplings", "method": {"name": "r²SCAN", "program": "dft", "known_error": "In our tests on 74 crystals, none a known magnet or with a U, 83 quadrupole couplings lay typically 10% from the measured ones, but small ones can be far off, and in four salts with nearly degenerate d orbitals Fe's Mössbauer splittings were mostly 1.6 to 3 times too large."}, "notes": ["The gradients are for atoms at rest. Vzz is the tensor's principal value of largest size. A coupling is the size of eQVzz/h, for the isotope's tabulated quadrupole moment Q (Stone, IAEA, INDC(NDS)-0833, 2021). A site's number counts its element's sites in the structure's order.", "The gradients are those of the magnetic state, whose order, uneven filling of the orbitals or slight distortion can give a site a gradient or an asymmetry that the structure's symmetry forbids. Where it makes a site's atoms differ, the largest is given. An NQR line leaves out the hyperfine field of that order, which would split it."], "caution": "Some of these results are doubtful; see the notes after them.", "structure": {"cell": {"a": 10.273, "b": 3.074, "c": 7.341, "beta": 98.87}, "sites": [["Ti", "4i", 0.1369, 0, 0.4469], ["Ti", "4i", 0.3037, 0, 0.8654], ["Nb", "4i", 0.4302, 0, 0.2566], ["Mn", "2a", 0, 0, 0]], "relaxed_in": "r²SCAN", "starting_structure": "a calculated one from the Alexandria database"}, "values": {"sites": {"Ti1": {"Vzz_1e21_V_per_m2": 0.62, "asymmetry": 0.8, "isotope": "49Ti", "quadrupole_coupling_size_MHz": 3.68, "highest_NQR_line_MHz": 0.735}, "Ti2": {"Vzz_1e21_V_per_m2": -1.56, "asymmetry": 0.15, "isotope": "49Ti", "quadrupole_coupling_size_MHz": 9.33, "highest_NQR_line_MHz": 1.99}, "Nb": {"Vzz_1e21_V_per_m2": 4.59, "asymmetry": 0.12, "Vzz_axis": "at 81° to its shortest bond (to Mn)", "isotope": "93Nb", "quadrupole_coupling_size_MHz": 35.5, "highest_NQR_line_MHz": 5.91}, "Mn": {"Vzz_1e21_V_per_m2": 1.24, "asymmetry": 0.6, "isotope": "55Mn", "quadrupole_coupling_size_MHz": 9.88, "highest_NQR_line_MHz": 2.79}}}, "ground_state": {"method": "r²SCAN", "program": "dft", "energy_above_hull_meV_per_atom": 68, "magnetic_order": "antiferromagnetic"}, "notes_on_the_results": {"notes": ["By Löwdin's projections, Nb's d orbitals hold 4.57 electrons, and dxy + dx²−y² − (dxz + dyz)/2 − dz² is −0.05, with z along the axis of Vzz. These counts move charge from anions to cations, so they compare only between sites with like neighbours, and to about 0.03 electron. A positive imbalance makes Vzz more positive, but uneven p orbitals, which aren't counted, often outweigh it.", "At Ti1, Ti2 and Mn, a coarser mesh of k-points may change the gradient by up to a quarter, or by 0.04 × 10²¹ V/m² where it is small.", "The remaining notes are on the crystal's structure and ground state.", "DFT often gives a metal weak moments that the real one lacks, so this one's may not be real.", "In its magnetic order, a distortion strains the crystal by up to 0.5%, which is averaged out in the structure that is given."]}, "run_times": {"this_property": ["r²SCAN single point with electric field gradients, 2 runs (14 atoms, spin-polarised): 4.4 min (420 k-points) and 9.4 min (840 k-points) on 16 vCPUs (Intel Xeon).", "r²SCAN single point (14 atoms, 480 k-points, spin-polarised): 6.2 min on 16 vCPUs (Intel Xeon).", "Together these used 5.3 vCPU-hours."]}}